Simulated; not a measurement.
{"series": "A free film of a compound in the phase polar orthorhombic (Pca2₁) with (101) faces, 8 layers of cations thick, in a 1×2 cell, at its crystal's own lattice, with 1 × (F⁻ added on the polarisation's positive face and O replaced by F on its negative one) in the cell", "what_changes": "the compound", "about": "These values are gathered from the members' own records, and the series may have further members that aren't given here. A pair of members is compared in the methods that have both. The methods disagree on it if two put it in opposite orders, each by more than any stated margin, and it's otherwise too close to tell if one is within that margin. Signs are counted likewise. A percentage is null where the mean size is within the margin. Agreement between methods doesn't show that they're right.", "quantities": [{"quantity": "the film's energy over the compound's usual crystal, against free HF and H2O at 0 K, in meV per cation", "methods_and_checks": ["Single points, in VASP unless another code is named, on r²SCAN+rVV10 structures that the learned potential PET-MAD searched, at 0 K with static nuclei. One-shot HSE06 is HSE06's energy and levels on r²SCAN+rVV10's orbitals, without self-consistency. It hasn't been checked against measurements. A search with twice the effort, from another seed, found a lower form, by over 0.02 J/m², in 3 of 34 films with an ending or moved ions that keep their phase. The largest gain was 0.09 J/m², or 8% of their mean surface energy. The records give the forms so found, but a film with no such start may have missed as much."], "members": [{"member": "HfO2", "note": "Its faces have over 11 μC/cm² of uncancelled charge. The bare film that its change counts from is only metastable, 0.27 J/m² over one that has left the phase, in r²SCAN+rVV10.", "r²SCAN+rVV10": 559.2, "r²SCAN": 501.5, "PBEsol": 475.5, "LDA": 527.7, "one-shot HSE06": 472.6}, {"member": "ZrO2", "note": "Its faces have over 11 μC/cm² of uncancelled charge. The bare film that its change counts from is only metastable, 0.24 J/m² over one that has left the phase, in r²SCAN+rVV10.", "r²SCAN+rVV10": 501.1, "r²SCAN": 445.9, "PBEsol": 421.0, "LDA": 468.8, "one-shot HSE06": 422.0}, {"member": "Hf0.5Zr0.5O2", "note": "Its faces have over 11 μC/cm² of uncancelled charge. The bare film that its change counts from is only metastable, 0.21 J/m² over one that has left the phase, in r²SCAN+rVV10.", "r²SCAN+rVV10": 523.2, "r²SCAN": 467.3, "PBEsol": 441.3, "LDA": 488.8, "one-shot HSE06": 441.3}], "agreement": {"margin": 3.0, "all methods": {"on_each_member's_sign": {"agree": 3, "disagree": 0}, "on_each_pair's_order": {"agree": 3, "disagree": 0}}, "r²SCAN against r²SCAN+rVV10": {"on_each_member's_sign": {"agree": 3, "disagree": 0}, "on_each_pair's_order": {"agree": 3, "disagree": 0}, "mean_difference": -56.3, "mean_absolute_difference_as_percent_of_the_mean_size": 10.7, "mean_absolute_difference_in_changes_between_members_as_percent_of_their_mean_size": 4.3}, "PBEsol against r²SCAN+rVV10": {"on_each_member's_sign": {"agree": 3, "disagree": 0}, "on_each_pair's_order": {"agree": 3, "disagree": 0}, "mean_difference": -81.9, "mean_absolute_difference_as_percent_of_the_mean_size": 15.5, "mean_absolute_difference_in_changes_between_members_as_percent_of_their_mean_size": 6.2}, "LDA against r²SCAN+rVV10": {"on_each_member's_sign": {"agree": 3, "disagree": 0}, "on_each_pair's_order": {"agree": 3, "disagree": 0}, "mean_difference": -32.7, "mean_absolute_difference_as_percent_of_the_mean_size": 6.2, "mean_absolute_difference_in_changes_between_members_as_percent_of_their_mean_size": 5.0}, "one-shot HSE06 against r²SCAN+rVV10": {"on_each_member's_sign": {"agree": 3, "disagree": 0}, "on_each_pair's_order": {"agree": 3, "disagree": 0}, "mean_difference": -82.5, "mean_absolute_difference_as_percent_of_the_mean_size": 15.6, "mean_absolute_difference_in_changes_between_members_as_percent_of_their_mean_size": 12.9}}}, {"quantity": "the film's gap, in eV", "methods_and_checks": ["Single points, in VASP unless another code is named, on r²SCAN+rVV10 structures that the learned potential PET-MAD searched, at 0 K with static nuclei. One-shot HSE06 is HSE06's energy and levels on r²SCAN+rVV10's orbitals, without self-consistency. The crystals' ionisation energies in HSE06, one-shot or self-consistent, against 9 from photoemission on oxides and GaN: 7% off on average (our mark is 10%), and 3 are too large in size; the changes between them are 71% off (mark 50%), and 24 of 27 go the right way. This missed our marks. A search with twice the effort, from another seed, found a lower form, by over 0.02 J/m², in 3 of 34 films with an ending or moved ions that keep their phase. The largest gain was 0.09 J/m², or 8% of their mean surface energy. The records give the forms so found, but a film with no such start may have missed as much. One-shot gaps are wider than self-consistent ones by 10% in TiO2, 32% in CeO2, and within 5% of them in our other compounds that had both."], "members": [{"member": "HfO2", "note": "Its faces have over 11 μC/cm² of uncancelled charge. The bare film that its change counts from is only metastable, 0.27 J/m² over one that has left the phase, in r²SCAN+rVV10.", "r²SCAN+rVV10": 3.17, "one-shot HSE06": 4.21}, {"member": "ZrO2", "note": "Its faces have over 11 μC/cm² of uncancelled charge. The bare film that its change counts from is only metastable, 0.24 J/m² over one that has left the phase, in r²SCAN+rVV10.", "r²SCAN+rVV10": 3.71, "one-shot HSE06": 4.92}, {"member": "Hf0.5Zr0.5O2", "note": "Its faces have over 11 μC/cm² of uncancelled charge. The bare film that its change counts from is only metastable, 0.21 J/m² over one that has left the phase, in r²SCAN+rVV10.", "r²SCAN+rVV10": 3.5, "one-shot HSE06": 4.66}], "agreement": {"margin": 0.05, "one-shot HSE06 against r²SCAN+rVV10": {"on_each_member's_sign": {"agree": 3, "disagree": 0}, "on_each_pair's_order": {"agree": 3, "disagree": 0}, "mean_difference": 1.14, "mean_absolute_difference_as_percent_of_the_mean_size": 32.9, "mean_absolute_difference_in_changes_between_members_as_percent_of_their_mean_size": 31.5}}}, {"quantity": "the energy of the change from the bare film, against free HF and H2O at 0 K, in eV for each pair of charges", "methods_and_checks": ["Single points, in VASP unless another code is named, on r²SCAN+rVV10 structures that the learned potential PET-MAD searched, at 0 K with static nuclei. One-shot HSE06 is HSE06's energy and levels on r²SCAN+rVV10's orbitals, without self-consistency. It hasn't been checked against measurements. A search with twice the effort, from another seed, found a lower form, by over 0.02 J/m², in 3 of 34 films with an ending or moved ions that keep their phase. The largest gain was 0.09 J/m², or 8% of their mean surface energy. The records give the forms so found, but a film with no such start may have missed as much."], "members": [{"member": "HfO2", "note": "Its faces have over 11 μC/cm² of uncancelled charge. The bare film that its change counts from is only metastable, 0.27 J/m² over one that has left the phase, in r²SCAN+rVV10.", "r²SCAN+rVV10": -5.072, "r²SCAN": -4.993, "PBEsol": -4.603, "LDA": -4.714, "one-shot HSE06": -4.724}, {"member": "ZrO2", "note": "Its faces have over 11 μC/cm² of uncancelled charge. The bare film that its change counts from is only metastable, 0.24 J/m² over one that has left the phase, in r²SCAN+rVV10.", "r²SCAN+rVV10": -4.918, "r²SCAN": -4.93, "PBEsol": -4.714, "LDA": -5.008, "one-shot HSE06": -4.973}, {"member": "Hf0.5Zr0.5O2", "note": "Its faces have over 11 μC/cm² of uncancelled charge. The bare film that its change counts from is only metastable, 0.21 J/m² over one that has left the phase, in r²SCAN+rVV10.", "r²SCAN+rVV10": -4.775, "r²SCAN": -4.72, "PBEsol": -4.476, "LDA": -4.634, "one-shot HSE06": -4.563}], "agreement": {"margin": 0.03, "all methods": {"on_each_member's_sign": {"agree": 3, "disagree": 0}, "on_each_pair's_order": {"agree": 2, "disagree": 1}}, "r²SCAN against r²SCAN+rVV10": {"on_each_member's_sign": {"agree": 3, "disagree": 0}, "on_each_pair's_order": {"agree": 3, "disagree": 0}, "mean_difference": 0.0407, "mean_absolute_difference_as_percent_of_the_mean_size": 1.0, "mean_absolute_difference_in_changes_between_members_as_percent_of_their_mean_size": 30.6}, "PBEsol against r²SCAN+rVV10": {"on_each_member's_sign": {"agree": 3, "disagree": 0}, "on_each_pair's_order": {"agree": 2, "disagree": 1}, "mean_difference": 0.324, "mean_absolute_difference_as_percent_of_the_mean_size": 6.6, "mean_absolute_difference_in_changes_between_members_as_percent_of_their_mean_size": 89.2}, "LDA against r²SCAN+rVV10": {"on_each_member's_sign": {"agree": 3, "disagree": 0}, "on_each_pair's_order": {"agree": 2, "disagree": 1}, "mean_difference": 0.136, "mean_absolute_difference_as_percent_of_the_mean_size": 4.0, "mean_absolute_difference_in_changes_between_members_as_percent_of_their_mean_size": 150.8}, "one-shot HSE06 against r²SCAN+rVV10": {"on_each_member's_sign": {"agree": 3, "disagree": 0}, "on_each_pair's_order": {"agree": 2, "disagree": 1}, "mean_difference": 0.168, "mean_absolute_difference_as_percent_of_the_mean_size": 4.2, "mean_absolute_difference_in_changes_between_members_as_percent_of_their_mean_size": 135.7}}}, {"quantity": "the vacuum's level beside the polarisation's negative face, over that beside its positive one, in eV", "methods_and_checks": ["Single points, in VASP unless another code is named, on r²SCAN+rVV10 structures that the learned potential PET-MAD searched, at 0 K with static nuclei. One-shot HSE06 is HSE06's energy and levels on r²SCAN+rVV10's orbitals, without self-consistency. It hasn't been checked against measurements. A search with twice the effort, from another seed, found a lower form, by over 0.02 J/m², in 3 of 34 films with an ending or moved ions that keep their phase. The largest gain was 0.09 J/m², or 8% of their mean surface energy. The records give the forms so found, but a film with no such start may have missed as much."], "members": [{"member": "HfO2", "note": "Its faces have over 11 μC/cm² of uncancelled charge. The bare film that its change counts from is only metastable, 0.27 J/m² over one that has left the phase, in r²SCAN+rVV10.", "r²SCAN+rVV10": 1.48, "r²SCAN": 1.48, "PBEsol": 1.38, "LDA": 1.38}, {"member": "ZrO2", "note": "Its faces have over 11 μC/cm² of uncancelled charge. The bare film that its change counts from is only metastable, 0.24 J/m² over one that has left the phase, in r²SCAN+rVV10.", "r²SCAN+rVV10": 0.12, "r²SCAN": 0.12, "PBEsol": 0.12, "LDA": 0.12}, {"member": "Hf0.5Zr0.5O2", "note": "Its faces have over 11 μC/cm² of uncancelled charge. The bare film that its change counts from is only metastable, 0.21 J/m² over one that has left the phase, in r²SCAN+rVV10.", "r²SCAN+rVV10": 0.55, "r²SCAN": 0.55, "PBEsol": 0.52, "LDA": 0.52}], "agreement": {"margin": 0.05, "all methods": {"on_each_member's_sign": {"agree": 3, "disagree": 0}, "on_each_pair's_order": {"agree": 3, "disagree": 0}}, "r²SCAN against r²SCAN+rVV10": {"on_each_member's_sign": {"agree": 3, "disagree": 0}, "on_each_pair's_order": {"agree": 3, "disagree": 0}, "mean_difference": 0.0, "mean_absolute_difference_as_percent_of_the_mean_size": 0.0, "mean_absolute_difference_in_changes_between_members_as_percent_of_their_mean_size": 0.0}, "PBEsol against r²SCAN+rVV10": {"on_each_member's_sign": {"agree": 3, "disagree": 0}, "on_each_pair's_order": {"agree": 3, "disagree": 0}, "mean_difference": -0.0433, "mean_absolute_difference_as_percent_of_the_mean_size": 6.0, "mean_absolute_difference_in_changes_between_members_as_percent_of_their_mean_size": 7.4}, "LDA against r²SCAN+rVV10": {"on_each_member's_sign": {"agree": 3, "disagree": 0}, "on_each_pair's_order": {"agree": 3, "disagree": 0}, "mean_difference": -0.0433, "mean_absolute_difference_as_percent_of_the_mean_size": 6.0, "mean_absolute_difference_in_changes_between_members_as_percent_of_their_mean_size": 7.4}}}, {"quantity": "the polar shift in the film's middle, as a percentage of the crystal's", "methods_and_checks": ["Single points, in VASP unless another code is named, on r²SCAN+rVV10 structures that the learned potential PET-MAD searched, at 0 K with static nuclei. One-shot HSE06 is HSE06's energy and levels on r²SCAN+rVV10's orbitals, without self-consistency. It hasn't been checked against measurements. A search with twice the effort, from another seed, found a lower form, by over 0.02 J/m², in 3 of 34 films with an ending or moved ions that keep their phase. The largest gain was 0.09 J/m², or 8% of their mean surface energy. The records give the forms so found, but a film with no such start may have missed as much."], "members": [{"member": "HfO2", "note": "Its faces have over 11 μC/cm² of uncancelled charge. The bare film that its change counts from is only metastable, 0.27 J/m² over one that has left the phase, in r²SCAN+rVV10.", "r²SCAN+rVV10": 83.0}, {"member": "ZrO2", "note": "Its faces have over 11 μC/cm² of uncancelled charge. The bare film that its change counts from is only metastable, 0.24 J/m² over one that has left the phase, in r²SCAN+rVV10.", "r²SCAN+rVV10": 69.0}, {"member": "Hf0.5Zr0.5O2", "note": "Its faces have over 11 μC/cm² of uncancelled charge. The bare film that its change counts from is only metastable, 0.21 J/m² over one that has left the phase, in r²SCAN+rVV10.", "r²SCAN+rVV10": 81.0}]}]}